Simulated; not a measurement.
{"formula": "Er2Al", "space_group": "Pnma", "property": "electric field gradients and quadrupole couplings", "method": {"name": "r²SCAN", "program": "our DFT code", "known_error": "In our tests on 74 crystals, 83 quadrupole couplings of various elements lay typically 10% from the measured ones, and within 25% four times in five, though small ones can be far off."}, "notes": ["The gradients are for atoms at rest. Vzz is the tensor's principal value of largest size. A coupling is the size of eQVzz/h, for the isotope's tabulated quadrupole moment Q (Stone, IAEA, INDC(NDS)-0833, 2021). A site's number counts its element's sites in the structure's order.", "In our tests on five metals of lanthanides with 4f in the core, each relaxed in both codes, our DFT code's and VASP's gradients at atoms other than the lanthanide and Pt differed by up to a quarter, and small ones and their asymmetries by more.", "Any hyperfine field from the 4f moments of Er is left out.", "The remaining notes are on the crystal's structure and ground state.", "Er is calculated as trivalent, with its 4f electrons held in the core, so their moment and levels are left out. Its PAW file is pslibrary's, regenerated with an added f projector that was set by agreement with VASP."], "caution": "The crystal's structure or ground state is in some doubt; see the notes after the results.", "values": {"sites": {"Er1": {"Vzz_1e21_V_per_m2": null}, "Er2": {"Vzz_1e21_V_per_m2": null}, "Al": {"Vzz_1e21_V_per_m2": -1.02, "asymmetry": 0.53, "Vzz_axis": "along b", "isotope": "27Al", "quadrupole_coupling_size_MHz": 3.61, "highest_NQR_line_MHz": 1.03}}}, "structure": {"cell": {"a": 6.48, "b": 5.033, "c": 9.314}, "sites": [["Er", "4c", 0.0264, 0.25, 0.2103], ["Er", "4c", 0.1896, 0.25, 0.5727], ["Al", "4c", 0.2103, 0.25, 0.8966]], "relaxed_in": "r²SCAN", "starting_structure": "a calculated one from the Materials Project"}, "ground_state": {"method": "r²SCAN", "program": "our DFT code", "energy_above_hull_meV_per_atom": 0, "magnetic_order_without_4f_moments": "none"}, "notes_on_the_results": {"notes": ["In 10²¹ V/m², Vzz comes out as +6.46 (asymmetry 0.41) at Er1 and +3.96 (asymmetry 0.60) at Er2. That isn't given as a value, since the 4f electrons are frozen as a round shell, which leaves out their own gradient.", "By Löwdin's projections, Al's p orbital along the axis of Vzz holds 0.90 electrons, and the two across it 0.83 each on average. These counts move charge from anions to cations, so they compare only between sites with like neighbours, and to about 0.03 electron. In our tests an imbalance of under 0.2 electron followed the gradient poorly.", "The remaining notes are on the crystal's structure and ground state.", "Learned potentials relaxed some other structures of this formula and put them higher, and DFT didn't calculate them, so one may still be lower."]}, "run_times": {"this_property": ["Our DFT code, r²SCAN single point with electric field gradients, 2 runs (12 atoms): 7 s (320 k-points) and 19 s (630 k-points) on 16 vCPUs (AMD EPYC).", "Our DFT code, r²SCAN single point (12 atoms, 320 k-points): 13 s on 16 vCPUs (AMD EPYC).", "Together these used 10 vCPU-minutes."]}}